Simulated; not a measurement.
{"formula": "Li4SeS", "space_group": "I4_1/amd", "property": "relaxed structure and formation energy", "method": {"name": "r²SCAN", "program": "dft", "known_error": "On compounds other than oxides and halides in our tests, it missed measured formation enthalpies by 0.06 eV per atom and volumes by 1.6% on average. Its competing phases and elements may have used any of our builds. Put on one zero, their energies agreed within 0.13 meV per atom in nine of ten, but about one magnetic run in fifty ended in another state."}, "notes": ["A learned potential took the relaxation's first steps, and DFT finished it. No distortion of lower symmetry was looked for, except any that an order of spins or orbitals brings, so the crystal may be unstable against one.", "The hull is built from a list of measured and predicted phases of these elements, in the same method. Most of those were relaxed by a learned potential and then loosely by DFT, which in a few left the potential's cell as it was.", "The formation energy is relative to bcc Li, trigonal Se and orthorhombic S₈.", "The gap in r²SCAN is typically 20 to 30% too narrow, by our tests."], "values": {"formation_energy_eV_per_atom": -1.464, "energy_above_hull_meV_per_atom": 6, "cohesive_energy_eV_per_atom": 3.43, "band_gap_eV": 3.62, "gap_is_direct": true, "least_direct_gap_eV": 3.62, "density_g_per_cm3": 2.32, "volume_Å3_per_atom": 16.58, "magnetic_order": "none", "dimensions_of_bonding": 3, "is_polar": false, "nearest_neighbours_Å": {"Li–S": 2.49, "Li–Se": 2.56}, "neighbours": {"Li": "2 S at 2.49 Å and 2 Se at 2.56 Å [LiS₂Se₂ tetrahedron]", "Se": "8 Li at 2.56 Å [SeLi₈ cube]", "S": "8 Li at 2.49 Å [SLi₈ cube]"}, "shortest_distances_of_other_pairs_Å": {"Li–Li": 2.8}, "lowest_mixture_of_other_formulas": [{"formula": "Li2S", "space_group": "Fm-3m", "share_of_atoms": 0.5, "formation_energy_eV_per_atom": -1.511, "structure_is_from": "the Materials Project"}, {"formula": "Li2Se", "space_group": "Fm-3m", "share_of_atoms": 0.5, "formation_energy_eV_per_atom": -1.429, "structure_is_from": "the Materials Project"}], "energy_above_that_mixture_meV_per_atom": 6}, "structure": {"origin_choice": 2, "cell": {"a": 5.843, "c": 11.658}, "sites": [["Li", "16f", 0.2601, 0, 0], ["Se", "4a", 0, 0.75, 0.125], ["S", "4b", 0, 0.25, 0.375]], "relaxed_in": "r²SCAN", "before_relaxation": {"source": "a calculated one from the Alexandria database", "space_group": "I4_1/amd", "origin_choice": 2, "cell": {"a": 5.873, "c": 11.732}, "sites": [["Li", "16f", 0.2604, 0, 0], ["Se", "4a", 0, 0.75, 0.125], ["S", "4b", 0, 0.25, 0.375]]}}, "notes_on_the_results": {"notes": ["Through its 2 Se and 2 S, Li shares edges with 6 Li, and corners with 16 Li (Li–S/Se–Li 109 to 178°).", "Another structure of this formula, one from OQMD in space group P4/mmm, lies 1 meV per atom above the crystal, which counts as a tie, and has nearly the same volume.", "No moments survive from a start with parallel spins.", "The band gap is direct, at Γ."]}, "run_times": {"relaxation_and_ground_state": ["The learned potential PET-MAD, first guess at the structure, which DFT may not use (12 atoms): 9 s on 4 vCPUs (AMD EPYC).", "r²SCAN single point, 2 runs (12 atoms): 9 s (200 k-points) and 13 s (75 k-points, spin-polarised) on 4 vCPUs (Intel Xeon).", "r²SCAN relaxation (12 atoms, 75 k-points, 4 steps): 10 s on 4 vCPUs (Intel Xeon).", "r²SCAN single point with band energies, 2 runs (12 atoms, 75 k-points): 9 s (bands at 12 k-points) and 13 s (bands at 49 k-points) on 4 vCPUs (Intel Xeon).", "Together these used 4.2 vCPU-minutes."]}}